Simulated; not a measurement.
{"formula": "LuAlO3", "space_group": "Pnma", "property": "band gap", "method": {"name": "HSE06, without phonons or spin–orbit coupling, but for the values that name the coupling", "program": "our DFT code"}, "caution": "The crystal's structure or ground state is in some doubt; see the notes after the results.", "values": {"band_gap_eV": 7.76, "gap_type": "direct", "valence_top_at": "Γ", "conduction_bottom_at": "Γ", "least_direct_gap_eV": 7.76, "band_gap_with_spin_orbit_eV": 7.71}, "structure": {"cell": {"a": 5.33, "b": 7.307, "c": 5.094}, "sites": [["Lu", "4c", 0.0632, 0.25, 0.484], ["Al", "4a", 0, 0, 0], ["O", "4c", 0.471, 0.25, 0.5971], ["O", "8d", 0.2008, 0.5503, 0.6992]], "relaxed_in": "r²SCAN", "starting_structure": "a calculated one from the Materials Project"}, "ground_state": {"method": "r²SCAN", "program": "our DFT code", "energy_above_hull_meV_per_atom": 8, "band_gap_eV": 6.77, "magnetic_order": "none"}, "notes_on_the_results": {"notes": ["The gap with spin–orbit coupling is HSE06's, less the 0.05 eV that the coupling takes from the gap in r²SCAN on this structure.", "The remaining notes are on the crystal's structure and ground state.", "Only estimates put some other structures of this formula higher, so one may still be lower. They rest partly on a stored DFT result in VASP's r²SCAN+rVV10, shifted by a fit to the scale of our DFT code's r²SCAN, and partly on structures that a learned potential relaxed, and DFT didn't."], "on_the_method": {"known_error": "In our tests on 19 crystals other than halides to which it gave over 6 eV, HSE06 missed the measured gap, mostly an edge of absorption, by 0.65 eV on average, and was usually too narrow."}}, "run_times": {"this_property": ["Our DFT code, HSE06 single point with band energies (20 atoms, 36 k-points, bands at 4 k-points): 87 s on 16 vCPUs (AMD EPYC).", "Our DFT code, r²SCAN+SOC single point with band energies (20 atoms, 54 k-points, with a search for the band edges): 5.0 min on 16 vCPUs (Intel Xeon).", "Together these used 1.7 vCPU-hours.", "Of these, the runs added for a study of the band edges with spin–orbit coupling used 79 vCPU-minutes."]}}